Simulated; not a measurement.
{"formula": "Tb2S3", "space_group": "Pnma", "property": "band gap under pressure", "method": {"name": "r²SCAN, from cells of slightly less and more volume with the shape and atoms relaxed, at 0 K", "program": "our DFT code", "known_error": "In our tests of r²SCAN on nine mostly stiff crystals without moments, the gap's dE/d ln V was on average 1.0 eV from the measured one and its dE/dP 7 meV per GPa, though a soft crystal's error per GPa can be many times that; none of those tests used our PAW files with 4f in the core."}, "notes": ["With 4f held in the core, the band edges are those of the other electrons, and the real crystal may have a 4f level between them.", "The remaining notes are on the crystal's structure and ground state.", "Tb is calculated as trivalent, with its 4f electrons held in the core, so their moment and levels are left out. Its PAW file is pslibrary's, regenerated with an added f projector that was set by agreement with VASP."], "caution": "The crystal's structure or ground state is in some doubt; see the notes after the results.", "values": {"gap_slope_with_pressure_meV_per_GPa": -26.8, "gap_slope_with_log_volume_eV": 2.31, "least_direct_gap_slope_with_log_volume_eV": 2.53, "hydrostatic_bulk_modulus_GPa": 86.0}, "structure": {"cell": {"a": 7.329, "b": 3.901, "c": 15.232}, "sites": [["Tb", "4c", 0.1406, 0.25, 0.2046], ["Tb", "4c", 0.2659, 0.25, 0.9572], ["S", "4c", 0.0102, 0.25, 0.3924], ["S", "4c", 0.1508, 0.25, 0.7815], ["S", "4c", 0.3763, 0.25, 0.5677]], "relaxed_in": "r²SCAN", "starting_structure": "a calculated one from the Materials Project"}, "ground_state": {"method": "r²SCAN", "program": "our DFT code", "energy_above_hull_meV_per_atom": 5, "band_gap_eV": 1.04, "magnetic_order_without_4f_moments": "none"}, "notes_on_the_results": {"notes": ["With 2% less and more volume (steps of 0.02 in ln V), and the shape and atoms relaxed, the pressure changes by +1.80 and −1.64 GPa, which is a bulk modulus of 86.0 GPa. Each 1% of volume changes a by 0.42%, b by 0.26% and c by 0.33%.", "The r²SCAN gap changes by −48 meV when squeezed and by +44 meV when stretched, so dE/d ln V is 2.31 eV and dE/dP is −26.8 meV per GPa.", "The least direct gap changes by −54 meV when squeezed and by +48 meV when stretched, so its dE/d ln V is 2.53 eV and its dE/dP is −29.4 meV per GPa.", "The remaining notes are on the crystal's structure and ground state.", "The crystal lies 5 meV per atom above another structure of this formula, one from the Materials Project in space group Pnma too but with its atoms arranged differently.", "At its size, the gap in r²SCAN is typically 20 to 40% too narrow, by our tests, and can be under half the real one."]}, "run_times": {"this_property": ["Our DFT code, r²SCAN relaxation in a fixed cell, 8 runs (20 atoms, 100 k-points): from 15 s (3 steps) to 32 s (4 steps) on 16 vCPUs (AMD EPYC), summing to 2.9 min.", "Our DFT code, r²SCAN single point with band energies, 3 runs (20 atoms, bands at 36 k-points): from 11 s to 12 s (both of those: 24 k-points) on 16 vCPUs (AMD EPYC), summing to 35 s.", "Together these used 55 vCPU-minutes."]}}